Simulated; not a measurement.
{"formula": "LaCoRhAs2", "space_group": "P4/nmm", "property": "magnetic ground state among collinear orders", "method": {"name": "r²SCAN", "program": "dft", "known_error": "On metals of V to Ni other than oxides and halides in our tests, it told rightly whether a magnet has a net moment or is an antiferromagnet in 82 of 96, made strong magnets' net moments 14% too large on average, and gave moments to 13 of 22 that have no magnetic order. Its competing phases and elements may have used any of our builds. Put on one zero, their energies agreed within 0.13 meV per atom in nine of ten, but about one magnetic run in fifty ended in another state."}, "notes": ["r²SCAN puts the magnetic metals Cr, Fe and Co too low in energy beside many of their compounds, so one that has been made can seem unstable, most of all where that element is among its competing phases."], "values": {"magnetic_order": "none", "kind_of_order_is_decided_in_this_method": true, "net_moment_μB_per_formula_unit": 0.0}, "structure": {"origin_choice": 2, "cell": {"a": 4.241, "c": 9.635}, "sites": [["La", "2c", 0.25, 0.25, 0.2592], ["Co", "2c", 0.25, 0.25, 0.6071], ["Rh", "2a", 0.75, 0.25, 0], ["As", "2b", 0.75, 0.25, 0.5], ["As", "2c", 0.25, 0.25, 0.8521]], "relaxed_in": "r²SCAN", "starting_structure": "a guess, made by putting other elements into another crystal's structure, and relaxing or resizing it with learned potentials"}, "ground_state": {"method": "r²SCAN", "program": "dft", "energy_above_hull_meV_per_atom": 30}, "notes_on_the_results": {"notes": ["No lower state came from starting with parallel or opposed spins."]}}